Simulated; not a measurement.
{"formula": "Zn4AsPI2", "space_group": "I-4", "property": "Bader charges", "method": {"name": "r²SCAN+rVV10, with Bader's analysis of the density", "program": "our DFT code", "known_error": "In our tests on over 100 crystals, our DFT code's and VASP's mean charges of an element differed by 0.01 e in the median, and by about 0.3 e at most, in perchlorates, where our DFT code's match a calculation with all the electrons."}, "notes": ["A Bader charge is not an oxidation state: in a salt it's usually smaller, and in an alloy it also counts how the atoms share the space.", "Our own script averages the atoms' charges, and gives any maximum of the density on a bond between two like atoms of a non-metal or metalloid to those atoms.", "The values leave out spin–orbit coupling.", "The remaining notes are on the crystal's structure and ground state.", "The gap in r²SCAN+rVV10 is typically 20 to 30% too narrow, by our tests.", "With spin–orbit coupling a gap in r²SCAN+rVV10 is usually too narrow, so it needn't be nearer the real one than the gap without."], "values": {"mean_charges_e": {"Zn": 0.65, "As": -0.77, "P": -0.86, "I": -0.48}, "mean_basin_volumes_Å3": {"Zn": 16.8, "As": 29.9, "P": 27.5, "I": 41.6}}, "structure": {"cell": {"a": 5.949, "c": 11.752}, "sites": [["Zn", "8g", 0.1697, 0.2564, 0.1272], ["As", "2a", 0, 0, 0], ["P", "2c", 0, 0.5, 0.25], ["I", "2b", 0, 0, 0.5], ["I", "2d", 0, 0.5, 0.75]], "relaxed_in": "r²SCAN+rVV10", "starting_structure": "a calculated one from the Open Quantum Materials Database"}, "ground_state": {"method": "r²SCAN+rVV10", "program": "our DFT code", "energy_above_hull_meV_per_atom": 2, "magnetic_order": "none"}, "run_times": {"this_property": ["Our DFT code, r²SCAN+rVV10 single point with Bader charges (8 atoms, 200 k-points): 42 s on 4 vCPUs (Intel Xeon)."]}}